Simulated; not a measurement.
{"formula": "Cu2(C6H4O2N)2(CN)", "space_group": "Cc", "property": "a calculation that gave no result", "of": {"calculation": "a slab", "settings": {"faces": 3, "most_electrons": 3000, "hybrid_electrons": 1650, "states": true, "thickness": 12, "hybrid": true}, "face": "(1 3 -1)"}, "method": {"name": "a slab, for the crystal as relaxed in r²SCAN+rVV10", "program": "dft"}, "notes": ["The remaining notes are on the crystal's structure and ground state.", "r²SCAN binds monovalent Cu in oxides too weakly against divalent Cu and the metal, by about 0.1 eV for each Cu atom in our test against measurement. So it makes Cu₂O unstable against CuO and Cu, though the real one is stable.", "Without a U, the gap in r²SCAN+rVV10 of a compound with moments on an open d shell can be several times too narrow.", "r²SCAN+rVV10 can choose the wrong magnetic order, or give one to a crystal that really has none."], "caution": "Some of these results are doubtful; see the notes after them.", "structure": {"cell": {"a": 4.783, "b": 25.173, "c": 10.656, "beta": 95.97}, "sites": [["Cu", "4a", 0, 0.1131, 0], ["Cu", "4a", 0.0248, 0.131, 0.535], ["C", "4a", 0.046, 0.1895, 0.2112], ["C", "4a", 0.1079, 0.4353, 0.3077], ["C", "4a", 0.1103, 0.4763, 0.7248], ["C", "4a", 0.1331, 0.236, 0.2731], ["C", "4a", 0.1423, 0.3716, 0.0112], ["C", "4a", 0.3355, 0.2675, 0.225], ["C", "4a", 0.351, 0.2034, 0.0601], ["C", "4a", 0.3547, 0.4671, 0.8041], ["C", "4a", 0.4343, 0.3188, 0.2868], ["C", "4a", 0.4485, 0.2501, 0.1169], ["C", "4a", 0.4621, 0.4929, 0.3837], ["C", "4a", 0.4847, 0.026, 0.7279], ["C", "4a", 0.4878, 0.067, 0.1388], ["O", "4a", 0.1093, 0.1536, 0.7368], ["O", "4a", 0.1387, 0.3951, 0.6139], ["O", "4a", 0.2301, 0.0606, 0.0981], ["O", "4a", 0.3297, 0.33, 0.3887], ["N", "4a", 0.1516, 0.174, 0.106], ["N", "4a", 0.3432, 0.4446, 0.3847], ["N", "4a", 0.3976, 0.1276, 0.507], ["H", "4a", 0.016, 0.3961, 0.3109], ["H", "4a", 0.0405, 0.2477, 0.3571], ["H", "4a", 0.1146, 0.2276, 0.579], ["H", "4a", 0.1486, 0.0012, 0.9486], ["H", "4a", 0.2931, 0.035, 0.6684], ["H", "4a", 0.437, 0.1881, 0.9773], ["H", "4a", 0.3853, 0.3357, 0.744], ["H", "4a", 0.4602, 0.4291, 0.8044]], "relaxed_in": "r²SCAN+rVV10", "starting_structure": "a measured one from the Crystallography Open Database"}, "ground_state": {"method": "r²SCAN+rVV10", "program": "dft", "energy_above_hull_meV_per_atom": 252, "magnetic_order": "antiferromagnetic", "kind_of_order_is_decided_in_this_method": false}, "notes_on_the_results": {"notes": ["Those differ slightly, which adds to the error of any difference between the runs, and can by itself fail a check.", "The slab of (1 3 -1) gave no values. A run needed more time or memory than it was given.", "The remaining notes are on the crystal's structure and ground state.", "The magnetic order is undecided, since the lowest states are too close to rank with confidence."]}, "run_times": {"this_calculation": ["The learned potential PET-OMat, first guess at the structure, which DFT may not use (60 atoms): 29 s on 4 vCPUs (AMD EPYC).", "The learned potential PET-OMat, screening and relaxations of candidate slabs, 10 runs: from 10 s (at most 96 atoms) to 23 min (at most 200 atoms, 9 faces) on 16 vCPUs, summing to 61 min.", "r²SCAN+rVV10 single point, 21 runs (spin-polarised): from 41 s (60 atoms, 20 k-points) to 30 min (120 atoms, 60 k-points, cell with vacuum) on 16 vCPUs (Intel Xeon), summing to 3.8 h.", "r²SCAN+rVV10 single point, 3 runs (300 atoms, spin-polarised, cell with vacuum): from 24 min (25 k-points) to 44 min (24 k-points) on 32 vCPUs (Intel Xeon), summing to 92 min.", "r²SCAN+rVV10 single point, 2 runs (spin-polarised, cell with vacuum): 63 min (180 atoms, 48 k-points) and 5.6 h (300 atoms, 25 k-points) on 32 vCPUs (Intel Xeon).", "r²SCAN+rVV10 single point, with its SCF unconverged, 2 runs (300 atoms, 4 k-points, spin-polarised, cell with vacuum): 60 min to 2.8 h each on 32 vCPUs (Intel Xeon).", "r²SCAN+rVV10 single point, out of memory (300 atoms, 4 k-points, spin-polarised, cell with vacuum): 2 s on 32 vCPUs (Intel Xeon).", "r²SCAN+rVV10 single point with band energies (60 atoms, 15 k-points, bands at 1 k-point, spin-polarised): 43 s on 16 vCPUs (Intel Xeon).", "HSE06 single point with band energies (60 atoms, 15 k-points, bands at 1 k-point, spin-polarised): 2.0 min on 32 vCPUs (Intel Xeon).", "Together these used 462 vCPU-hours."]}}